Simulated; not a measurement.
{"formula": "Co4Si5", "space_group": "P2_1/m", "property": "relaxed structure and formation energy", "method": {"name": "r²SCAN", "program": "dft", "known_error": "On alloys and other crystals with few anions or none in our tests, it missed measured formation enthalpies by 0.05 eV per atom and volumes by 1.5% on average. Its competing phases and elements may have used one too. Put on one zero, their energies agreed within 0.13 meV per atom in nine of ten, but about one magnetic run in fifty ended in another state."}, "notes": ["A learned potential took the relaxation's first steps, and DFT finished it. No distortion of lower symmetry was looked for, except any that an order of spins or orbitals brings, so the crystal may be unstable against one.", "The hull is built from a list of measured and predicted phases of these elements, in the same method. Most of those were relaxed by a learned potential and then loosely by DFT, which in a few left the potential's cell as it was.", "In our tests the cohesive energies of 22 transition metals missed by 0.4 eV per atom on average, and a compound carries its elements' errors in proportion.", "The states at the Fermi level are averaged over about 0.1 eV.", "A label such as Co1 counts that element's sites, in the structure's order.", "The formation energy is relative to ferromagnetic fcc Co (lower in r²SCAN than its usual form) and diamond Si.", "Our list of phases has no other structure of this formula, so none was compared.", "r²SCAN puts the magnetic metals Cr, Fe and Co too low in energy beside many of their compounds, so one that has been made can seem unstable, most of all where that element is among its competing phases. In our tests, the formation energies of CoSb, Co₂P, Zr₂Co, HfCo₂, FeGe, FeSi and Cr₃Si lay about 0.1 to 0.2 eV per atom above measured ones, but those of Pt's alloys with Cr or Fe (CrPt₃, FePt, FePt₃ and Fe₃Pt) lay about as far below."], "structure": {"cell": {"a": 5.535, "b": 3.377, "c": 11.606, "beta": 100.33}, "sites": [["Co", "2e", 0.105, 0.25, 0.2741], ["Co", "2e", 0.2063, 0.25, 0.0526], ["Co", "2e", 0.2774, 0.25, 0.7248], ["Co", "2e", 0.3028, 0.25, 0.4981], ["Si", "2e", 0.0152, 0.25, 0.8589], ["Si", "2e", 0.4711, 0.25, 0.2284], ["Si", "2e", 0.4841, 0.25, 0.9203], ["Si", "2e", 0.6463, 0.25, 0.6331], ["Si", "2e", 0.8898, 0.25, 0.4224]], "relaxed_in": "r²SCAN", "before_relaxation": {"source": "a guess, made by putting other elements into another crystal's structure, and relaxing or resizing it with learned potentials", "space_group": "P2_1/m", "cell": {"a": 5.342, "b": 3.498, "c": 11.519, "beta": 100.49}, "sites": [["Co", "2e", 0.0976, 0.25, 0.2716], ["Co", "2e", 0.2048, 0.25, 0.0529], ["Co", "2e", 0.2763, 0.25, 0.7203], ["Co", "2e", 0.3046, 0.25, 0.4946], ["Si", "2e", 0.012, 0.25, 0.8581], ["Si", "2e", 0.481, 0.25, 0.2295], ["Si", "2e", 0.4942, 0.25, 0.921], ["Si", "2e", 0.6592, 0.25, 0.6372], ["Si", "2e", 0.8784, 0.25, 0.4235]]}}, "values": {"formation_energy_eV_per_atom": -0.363, "energy_above_hull_meV_per_atom": 90, "cohesive_energy_eV_per_atom": 5.06, "band_gap_eV": 0.0, "states_at_fermi_level_per_eV_per_atom": 0.19, "unenhanced_sommerfeld_coefficient_mJ_per_K2_per_mol_of_atoms": 0.46, "density_g_per_cm3": 5.85, "volume_Å3_per_atom": 11.86, "magnetic_order": "none", "dimensions_of_bonding": 3, "is_polar": false, "nearest_neighbours_Å": {"Co–Si": 2.18}, "neighbours": {"Co1 and Co4": "6 Si at 2.18 to 2.32 Å and 4 Co at 2.63 to 2.75 Å", "Co2 and Co3": "7 Si at 2.19 to 2.47 Å and 3 Co at 2.66 to 2.93 Å", "Si1": "6 Co (2 at 2.30, 2 at 2.31 and 2 at 2.42 Å) and 1 Si at 2.57 Å", "Si2": "4 Co (1 at 2.18, 2 at 2.19 and 1 at 2.29 Å) and 4 Si (2 at 2.46 and 2 at 2.50 Å)", "Si3": "4 Co (1 at 2.35, 1 at 2.36 and 2 at 2.39 Å) and 5 Si (2 at 2.46, 2 at 2.49 and 1 at 2.57 Å)", "Si4 and Si5": "6 Co at 2.24 to 2.47 Å and 2 Si at 2.50 to 2.61 Å"}, "lowest_mixture_of_other_formulas": [{"formula": "CoSi", "space_group": "P2_13", "share_of_atoms": 0.667, "formation_energy_eV_per_atom": -0.479, "structure_is_from": "the Materials Project"}, {"formula": "CoSi2", "space_group": "Fm-3m", "share_of_atoms": 0.333, "formation_energy_eV_per_atom": -0.401, "structure_is_from": "the Materials Project"}], "energy_above_that_mixture_meV_per_atom": 90}, "notes_on_the_results": {"notes": ["The relaxed crystal is itself among the listed phases, one built by analogy with a form of Rh₄Si₅.", "No lower state came from starting with parallel or opposed spins.", "Its electrons could fill whole bands, but these overlap the next by at least 1.87 eV."]}, "run_times": {"relaxation_and_ground_state": ["The learned potential PET-OMat, first guess at the structure, which DFT may not use (18 atoms): 9 s on 4 vCPUs (Intel Xeon).", "r²SCAN single point, 2 runs (18 atoms): 19 s (144 k-points, light settings) and 45 s (48 k-points, spin-polarised) on 4 vCPUs (AMD EPYC).", "r²SCAN single point, 12 runs (18 atoms): from 12 s to 21 s (both of those: 144 k-points, spin-polarised, light settings) on 16 vCPUs (AMD EPYC), summing to 3.0 min.", "r²SCAN relaxation (18 atoms, 196 k-points, 8 steps): 25 s on 16 vCPUs (AMD EPYC).", "r²SCAN single point with band energies (18 atoms, 216 k-points, bands at 276 k-points): 25 s on 16 vCPUs (AMD EPYC).", "Together these used 67 vCPU-minutes."]}}